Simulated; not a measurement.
{"formula": "HfZrPd2Cu2In2", "space_group": "P-4m2", "property": "plasma frequency and Fermi velocity", "method": {"name": "r²SCAN", "program": "The DFT code and BoltzTraP2 26.3.1", "known_error": "In our tests on 28 metals, its plasma frequencies missed the measured ones by 13% in the median and were mostly too high, most of all in the magnets Fe and FeSn, at 1.7 and 2.6 times the measured."}, "notes": ["BoltzTraP2 interpolated the bands from 144 irreducible k-points. The sums over the Fermi surface are at 300 K, without spin–orbit coupling. The plasma frequency is Drude's, unscreened. All electrons are taken to have one mean free path λ, which isn't calculated. Correlations that make electrons heavier are left out."], "values": {"plasma_frequency_eV": 4.02, "rms_fermi_velocity_1e5_m_per_s": 5.44, "resistivity_times_mean_free_path_1e-16_ohm_m2": 17.3, "lowest_plasma_frequency_eV": 3.95, "highest_plasma_frequency_eV": 4.05, "resistivity_times_mean_free_path_along_best_axis_1e-16_ohm_m2": 17.1, "resistivity_times_mean_free_path_along_worst_axis_1e-16_ohm_m2": 17.7}, "structure": {"cell": {"a": 4.567, "c": 6.508}, "sites": [["Hf", "1a", 0, 0, 0], ["Zr", "1c", 0.5, 0.5, 0.5], ["Pd", "2g", 0, 0.5, 0.2456], ["Cu", "2g", 0, 0.5, 0.7547], ["In", "1b", 0.5, 0.5, 0], ["In", "1d", 0, 0, 0.5]], "relaxed_in": "r²SCAN", "starting_structure": "a calculated one from the Open Quantum Materials Database"}, "ground_state": {"method": "r²SCAN", "program": "dft", "energy_above_hull_meV_per_atom": 3, "magnetic_order": "none"}, "notes_on_the_results": {"notes": ["The plasma frequency is 4.05 eV in the ab plane and 3.95 along c, with a root mean square of 4.02. On their own k-mesh, these sums have 0.35 states per eV and atom at the Fermi level.", "The resistivity times λ is 17.1 × 10⁻¹⁶ Ω m² in the ab plane and 17.7 along c, with a harmonic mean of 17.3."]}, "run_times": {"this_property": ["r²SCAN single point with band energies, 2 runs (8 atoms, 360 k-points): 26 s (bands at 60 k-points) and 40 s (bands at 144 k-points) on 4 vCPUs (AMD EPYC).", "r²SCAN single point with band energies (8 atoms, 360 k-points, bands at 320 k-points): 29 s on 16 vCPUs (AMD EPYC).", "BoltzTraP2, band interpolation and Boltzmann transport, 2 runs (8 atoms, 6 bands): 5 s (60 irreducible k-points) and 5 s (144 irreducible k-points) on 4 vCPUs (Intel Xeon).", "Together these used 13 vCPU-minutes."]}}